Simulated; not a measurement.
{"material": "amorphous Zr₀.₈Ta₀.₂O₂.₁ on monolayer WS₂", "family": "amorphous insulators on monolayer channels", "design": {"channel": "WS2", "host": "Zr", "guest": "Ta", "share": 0.2, "nitrogen": 0}, "what": "one periodic stack of partly crystallised Zr₀.₈Ta₀.₂O₂.₁ and monolayer WS₂, with two interfaces", "formula": "Ta8W12Zr32H8O88S24", "method": "A stack is periodic, with one perfect trigonal prismatic sheet of 12 formula units between the two faces of a film of the insulator. The film was melted and quenched alone by the learned potential PET-MAD, with every mass set to 25 u, and four hydrogens on each face, which extra anions balance (two H₂O in an oxide). Restraints kept it within 21 Å, the anions apart, and each hydrogen on an anion near its face. That potential, with D3's dispersion, laid the sheet on the film and set the stack's height. Then r²SCAN+rVV10 relaxed its atoms for up to about eight steps at Γ, and r²SCAN at one other k-point lined up the sheet and the film's middle by the potentials at their atoms. The insulator's edges are medians over 6 cells of the glass alone, which PET-MAD quenched and r²SCAN relaxed. They are from PBE0 with 1/ε∞ of exact exchange, in one snapshot of PET-MAD's zero-point and 300 K vibrations. The sheet is cut from the 2H crystal, as r²SCAN+rVV10 relaxes that. Its edges are the free sheet's in HSE06, each moved as spin–orbit coupling moves r²SCAN's. The code is our DFT code, but for the crystal, the spin–orbit shifts and the glass's ε∞, which are VASP's.", "check_against_measurements": {"summary": "This method failed its check, against 20 barriers for holes by photoemission on MoS₂ and WS₂ of one or more layers. A change of insulator was 1.31 eV off (root mean square), where 0.5 was allowed and predicting no change gives 1.28. The values were 1.0 eV off, and the worst, one each of TiO₂ and ZnO, 2.5 eV. Three changes of channel on silica were 0.95 eV off, against 0.57. Six conduction edges by internal photoemission were from 0.4 eV too low to 1.4 eV too high. These figures are from before hydrogen was tethered to the anions in the melt. The channel's gap, which the barrier for electrons subtracts, is unchecked, as are the density, the permittivity and the bonds.", "properties": {}}, "caveats": ["The barriers rest on the dipoles of the film's faces, which the potential and the assumed amount of hydrogen set, and the standard errors leave that out. The potential feels no long-range field, and nothing keeps a film unpolarised. So a stack's barriers are for the film's middle, between faces whose own can differ by 2 eV. An insulator that is grown on a sheet may meet it quite differently, and its screening of the sheet's gap isn't included.", "A stack has a gap if r²SCAN gives it over 0.3 eV at its one k-point. The others are averaged in, and the mean is unsound if they are the majority.", "By our own rule, a cell is partly crystallised if its cations' strongest Bragg peak is over half a perfect crystal's. Glassy ones have 0.15 to 0.4 of it, and some lie between.", "The hybrid's gaps of these glasses can miss those of real films by about 2 eV either way. Silica's is 9.9 eV against a measured 8.9 (Afanas'ev and Stesmans, 2000).", "The quick quench leaves defects in some films, such as molecules of water, or silicon with under four anions."], "against_photoemission": "This very pair wasn't compared. In the check's ZrO₂ on monolayer WS₂, the barrier for holes is 0.57 eV below one group's measured value. This design may miss by another amount.", "this_stack": {"electron_barrier_ev": 1.419, "hole_barrier_ev": 2.04, "r2scan_gap_at_one_k_point_ev": 2.461}, "mean_of_all_stacks": {"electron_barrier_ev": 1.223, "hole_barrier_ev": 2.236, "percent_with_a_gap": 100.0}, "partly_crystallised": true, "strongest_bragg_peak_of_the_cations": 0.5, "closest_pair_across_without_hydrogen": {"atoms": "S–O", "angstrom": 3.05}, "hydrogens_on_no_anion": 0, "oxygens_with_two_or_more_hydrogens": 1, "quench_ps": 14.4, "structure_from_learned_potential": {"lattice_angstrom": [[10.97, 0.0, 0.0], [-5.485, 9.5, 0.0], [0.0, 0.0, 25.835]], "sites_fractional": [["W", 0.1676, 0.6614, 0.0624], ["S", 0.8341, 0.3275, 0.0023], ["S", 0.8345, 0.3282, 0.1235], ["W", 0.3346, 0.9959, 0.0622], ["S", 0.0009, 0.6614, 0.0024], ["S", 0.0016, 0.6612, 0.1232], ["W", 0.1676, 0.1615, 0.0627], ["S", 0.8363, 0.8297, 0.0032], ["S", 0.8344, 0.8271, 0.1233], ["W", 0.3336, 0.4938, 0.0613], ["S", 0.9998, 0.1602, 0.0026], ["S", 0.0016, 0.1621, 0.1236], ["W", 0.5009, 0.8285, 0.0621], ["S", 0.1666, 0.4945, 0.0017], ["S", 0.1689, 0.4955, 0.1224], ["W", 0.5015, 0.3282, 0.0623], ["S", 0.1671, 0.9949, 0.0021], ["S", 0.1684, 0.9956, 0.1232], ["W", 0.6695, 0.6611, 0.062], ["S", 0.3342, 0.3274, 0.0016], ["S", 0.3349, 0.3299, 0.1226], ["W", 0.8346, 0.9948, 0.0638], ["S", 0.5024, 0.6622, 0.0014], ["S", 0.5017, 0.6599, 0.1204], ["W", 0.6675, 0.1617, 0.0631], ["S", 0.3343, 0.8282, 0.0018], ["S", 0.3345, 0.8294, 0.1223], ["W", 0.8341, 0.4942, 0.0628], ["S", 0.502, 0.1617, 0.0019], ["S", 0.5006, 0.1621, 0.1232], ["W", 0.0019, 0.8283, 0.063], ["S", 0.6685, 0.4948, 0.0017], ["S", 0.6676, 0.4953, 0.123], ["W", 0.0005, 0.3276, 0.0628], ["S", 0.6692, 0.9952, 0.0028], ["S", 0.6651, 0.9934, 0.1237], ["Zr", 0.7169, 0.8753, 0.823], ["O", 0.9336, 0.4792, 0.3719], ["O", 0.9742, 0.7743, 0.7255], ["O", 0.4626, 0.9149, 0.4855], ["O", 0.5193, 0.9046, 0.7139], ["Zr", 0.4554, 0.2271, 0.5509], ["O", 0.599, 0.1759, 0.5119], ["O", 0.7225, 0.169, 0.3595], ["Zr", 0.9774, 0.6613, 0.6576], ["O", 0.6177, 0.8635, 0.5505], ["Zr", 0.6439, 0.3418, 0.6712], ["Zr", 0.7194, 0.7494, 0.3363], ["Zr", 0.1989, 0.0764, 0.4607], ["O", 0.709, 0.3748, 0.2867], ["Ta", 0.2507, 0.477, 0.4636], ["Zr", 0.1526, 0.9593, 0.717], ["O", 0.2647, 0.669, 0.8345], ["O", 0.6132, 0.8624, 0.3246], ["Zr", 0.5432, 0.4731, 0.7673], ["O", 0.4045, 0.1066, 0.2872], ["O", 0.401, 0.763, 0.6153], ["Zr", 0.2855, 0.2889, 0.6826], ["O", 0.1887, 0.2333, 0.2961], ["Zr", 0.5755, 0.2353, 0.3354], ["O", 0.1919, 0.1598, 0.3876], ["O", 0.9503, 0.1535, 0.3723], ["O", 0.4957, 0.5868, 0.3347], ["O", 0.5478, 0.38, 0.8308], ["O", 0.697, 0.5331, 0.7121], ["O", 0.1748, 0.0757, 0.6465], ["O", 0.6193, 0.0528, 0.5995], ["Zr", 0.8463, 0.5653, 0.3076], ["Zr", 0.5786, 0.7882, 0.4746], ["O", 0.1385, 0.2798, 0.4707], ["Zr", 0.2221, 0.4856, 0.7927], ["O", 0.7559, 0.8184, 0.8909], ["O", 0.4013, 0.3156, 0.6135], ["O", 0.6968, 0.1, 0.2572], ["O", 0.4127, 0.1998, 0.466], ["Ta", 0.7641, 0.8206, 0.5869], ["Ta", 0.1048, 0.5653, 0.5577], ["O", 0.4182, 0.5996, 0.5067], ["O", 0.7771, 0.609, 0.3724], ["Ta", 0.9862, 0.3573, 0.6744], ["O", 0.3545, 0.4957, 0.6555], ["O", 0.9717, 0.9222, 0.5687], ["O", 0.8315, 0.2602, 0.4625], ["O", 0.665, 0.808, 0.2224], ["O", 0.3843, 0.443, 0.4255], ["O", 0.9112, 0.1565, 0.5347], ["O", 0.8427, 0.7359, 0.6389], ["O", 0.6584, 0.7211, 0.4185], ["O", 0.6594, 0.3149, 0.4139], ["Zr", 0.9278, 0.1367, 0.4513], ["O", 0.9098, 0.8829, 0.3719], ["O", 0.1406, 0.1353, 0.7408], ["O", 0.8497, 0.2511, 0.625], ["O", 0.3801, 0.6953, 0.2166], ["O", 0.3885, 0.7059, 0.4273], ["O", 0.5626, 0.6712, 0.7429], ["O", 0.8723, 0.1724, 0.714], ["Zr", 0.5649, 0.8956, 0.2505], ["O", 0.1194, 0.3113, 0.8295], ["O", 0.0268, 0.6958, 0.5803], ["Ta", 0.0587, 0.0599, 0.3318], ["O", 0.0936, 0.5349, 0.632], ["O", 0.2877, 0.9533, 0.7651], ["O", 0.3869, 0.8429, 0.2935], ["O", 0.4632, 0.3006, 0.7137], ["Zr", 0.4142, 0.4937, 0.5766], ["O", 0.1166, 0.548, 0.47], ["O", 0.8503, 0.0763, 0.834], ["Zr", 0.4087, 0.7107, 0.3489], ["O", 0.8975, 0.0252, 0.2876], ["O", 0.2126, 0.7133, 0.3675], ["O", 0.6003, 0.6344, 0.5953], ["Zr", 0.4468, 0.6956, 0.683], ["O", 0.1251, 0.945, 0.3042], ["Zr", 0.2775, 0.9194, 0.3356], ["O", 0.9794, 0.9833, 0.4635], ["Ta", 0.4603, 0.9006, 0.5643], ["O", 0.7222, 0.6714, 0.8034], ["O", 0.0644, 0.3912, 0.7435], ["O", 0.0003, 0.6889, 0.4491], ["O", 0.8516, 0.0107, 0.6213], ["O", 0.169, 0.8394, 0.6574], ["O", 0.7105, 0.9914, 0.444], ["O", 0.1858, 0.9096, 0.5026], ["O", 0.7423, 0.5361, 0.4709], ["O", 0.2102, 0.9295, 0.409], ["O", 0.2573, 0.7407, 0.5354], ["O", 0.914, 0.4468, 0.5348], ["Zr", 0.8571, 0.7602, 0.4446], ["O", 0.2675, 0.5474, 0.2982], ["Zr", 0.8742, 0.4688, 0.4478], ["Zr", 0.6984, 0.0419, 0.6701], ["O", 0.5412, 0.8847, 0.8244], ["O", 0.7547, 0.7734, 0.5114], ["Zr", 0.984, 0.1625, 0.7774], ["O", 0.1017, 0.2808, 0.6449], ["O", 0.8451, 0.9321, 0.7555], ["O", 0.4751, 0.336, 0.3598], ["O", 0.875, 0.4552, 0.6852], ["O", 0.7872, 0.6899, 0.275], ["O", 0.9791, 0.3398, 0.2917], ["O", 0.6468, 0.319, 0.5939], ["O", 0.4644, 0.0361, 0.3781], ["O", 0.0452, 0.6206, 0.2841], ["Zr", 0.3168, 0.3815, 0.3472], ["Zr", 0.5447, 0.4064, 0.4416], ["Zr", 0.7685, 0.7519, 0.7141], ["O", 0.1856, 0.4524, 0.3866], ["O", 0.4894, 0.4118, 0.5206], ["Zr", 0.157, 0.9212, 0.5818], ["Zr", 0.3902, 0.8488, 0.7754], ["O", 0.6339, 0.1773, 0.6972], ["O", 0.1957, 0.4524, 0.5506], ["Ta", 0.8412, 0.1584, 0.3098], ["Zr", 0.7758, 0.2377, 0.5519], ["Zr", 0.0396, 0.1334, 0.5846], ["O", 0.3391, 0.4212, 0.7562], ["Zr", 0.221, 0.7779, 0.4536], ["O", 0.2949, 0.6622, 0.7367], ["O", 0.6635, 0.8225, 0.6618], ["Ta", 0.0921, 0.5154, 0.3286], ["O", 0.2158, 0.1351, 0.5438], ["Zr", 0.609, 0.1057, 0.4384], ["O", 0.3753, 0.0171, 0.5806], ["H", 0.3205, 0.6306, 0.245], ["H", 0.4145, 0.6442, 0.1965], ["H", 0.3507, 0.1387, 0.2679], ["H", 0.7234, 0.7658, 0.2296], ["H", 0.5085, 0.2986, 0.8525], ["H", 0.7823, 0.6595, 0.8275], ["H", 0.8107, 0.8888, 0.9163], ["H", 0.2859, 0.6906, 0.8706]]}, "structure_after_r2scan": {"lattice_angstrom": [[10.97, 0.0, 0.0], [-5.485, 9.5, 0.0], [0.0, 0.0, 25.835]], "sites_fractional": [["W", 0.186, 0.6647, 0.0568], ["S", 0.8527, 0.3313, 0.9961], ["S", 0.8525, 0.3313, 0.1178], ["W", 0.3529, 0.9989, 0.0563], ["S", 0.0194, 0.6649, 0.9962], ["S", 0.0196, 0.6644, 0.1178], ["W", 0.1856, 0.1646, 0.0569], ["S", 0.8542, 0.8323, 0.9968], ["S", 0.8531, 0.8307, 0.1179], ["W", 0.3519, 0.4972, 0.0563], ["S", 0.0184, 0.1639, 0.9964], ["S", 0.0196, 0.1651, 0.1181], ["W", 0.519, 0.8311, 0.0566], ["S", 0.1852, 0.4977, 0.9959], ["S", 0.1858, 0.4978, 0.1175], ["W", 0.5196, 0.3318, 0.0566], ["S", 0.1855, 0.9982, 0.996], ["S", 0.1869, 0.9986, 0.1177], ["W", 0.6869, 0.6645, 0.0566], ["S", 0.3521, 0.3307, 0.9958], ["S", 0.3528, 0.3315, 0.1174], ["W", 0.8527, 0.9979, 0.0577], ["S", 0.519, 0.664, 0.9959], ["S", 0.5197, 0.6632, 0.1162], ["W", 0.686, 0.165, 0.0568], ["S", 0.3525, 0.8312, 0.9957], ["S", 0.3527, 0.8333, 0.117], ["W", 0.8527, 0.4979, 0.0569], ["S", 0.5201, 0.1655, 0.9958], ["S", 0.5192, 0.1651, 0.1174], ["W", 0.0201, 0.8316, 0.0572], ["S", 0.6866, 0.4983, 0.9957], ["S", 0.6861, 0.4979, 0.1176], ["W", 0.0189, 0.331, 0.0569], ["S", 0.6865, 0.9979, 0.9964], ["S", 0.6843, 0.998, 0.1179], ["Zr", 0.6957, 0.8617, 0.8215], ["O", 0.936, 0.4749, 0.3727], ["O", 0.9636, 0.7739, 0.726], ["O", 0.4575, 0.9088, 0.4858], ["O", 0.5143, 0.9081, 0.7154], ["Zr", 0.4589, 0.2238, 0.5526], ["O", 0.5929, 0.161, 0.5153], ["O", 0.7241, 0.1667, 0.3632], ["Zr", 0.973, 0.6642, 0.6576], ["O", 0.6106, 0.8575, 0.5523], ["Zr", 0.6177, 0.3428, 0.6695], ["Zr", 0.7092, 0.7343, 0.3389], ["Zr", 0.2016, 0.0767, 0.4633], ["O", 0.7101, 0.3701, 0.288], ["Ta", 0.2531, 0.4799, 0.4625], ["Zr", 0.1408, 0.9612, 0.7192], ["O", 0.2664, 0.6796, 0.8369], ["O", 0.6083, 0.8505, 0.3254], ["Zr", 0.5288, 0.481, 0.7697], ["O", 0.4013, 0.1036, 0.2893], ["O", 0.3909, 0.7633, 0.617], ["Zr", 0.2799, 0.2919, 0.6864], ["O", 0.1874, 0.2239, 0.2976], ["Zr", 0.5771, 0.2289, 0.3365], ["O", 0.1902, 0.1571, 0.3898], ["O", 0.9507, 0.1516, 0.3748], ["O", 0.4883, 0.5762, 0.3357], ["O", 0.5268, 0.4082, 0.8392], ["O", 0.6738, 0.5331, 0.7108], ["O", 0.1685, 0.0855, 0.6491], ["O", 0.6164, 0.0483, 0.6015], ["Zr", 0.8443, 0.5612, 0.3077], ["Zr", 0.5763, 0.7845, 0.476], ["O", 0.134, 0.2848, 0.4713], ["Zr", 0.2057, 0.4934, 0.7943], ["O", 0.693, 0.7818, 0.8907], ["O", 0.4207, 0.3161, 0.621], ["O", 0.6908, 0.0982, 0.2623], ["O", 0.4156, 0.1957, 0.4674], ["Ta", 0.7601, 0.8207, 0.5879], ["Ta", 0.1055, 0.564, 0.5614], ["O", 0.4152, 0.5936, 0.5084], ["O", 0.773, 0.5989, 0.3735], ["Ta", 0.9724, 0.3635, 0.6784], ["O", 0.364, 0.4999, 0.6562], ["O", 0.9694, 0.9294, 0.5716], ["O", 0.8277, 0.2564, 0.4657], ["O", 0.6745, 0.8202, 0.2216], ["O", 0.381, 0.4316, 0.4275], ["O", 0.9078, 0.1498, 0.5374], ["O", 0.8378, 0.7364, 0.6392], ["O", 0.6526, 0.7076, 0.4214], ["O", 0.6604, 0.3122, 0.4158], ["Zr", 0.9256, 0.1331, 0.4547], ["O", 0.9003, 0.8756, 0.3736], ["O", 0.1293, 0.1366, 0.7441], ["O", 0.8523, 0.2447, 0.6259], ["O", 0.3871, 0.6975, 0.2148], ["O", 0.3875, 0.6992, 0.4283], ["O", 0.5555, 0.6849, 0.7499], ["O", 0.8604, 0.1834, 0.7199], ["Zr", 0.5638, 0.8939, 0.2525], ["O", 0.1004, 0.313, 0.8282], ["O", 0.0277, 0.7002, 0.5813], ["Ta", 0.0546, 0.0537, 0.3345], ["O", 0.089, 0.5408, 0.6364], ["O", 0.2759, 0.957, 0.7674], ["O", 0.3862, 0.8406, 0.2952], ["O", 0.4491, 0.2995, 0.7228], ["Zr", 0.4162, 0.4889, 0.5777], ["O", 0.1152, 0.5443, 0.4699], ["O", 0.8474, 0.0527, 0.8387], ["Zr", 0.4006, 0.7001, 0.3494], ["O", 0.8994, 0.027, 0.2893], ["O", 0.2096, 0.7105, 0.3685], ["O", 0.6039, 0.629, 0.5919], ["Zr", 0.4344, 0.697, 0.685], ["O", 0.1185, 0.9359, 0.3079], ["Zr", 0.2767, 0.9164, 0.3375], ["O", 0.9822, 0.9833, 0.464], ["Ta", 0.4573, 0.9007, 0.5651], ["O", 0.7295, 0.6766, 0.7996], ["O", 0.0481, 0.4219, 0.746], ["O", 0.9992, 0.6876, 0.4488], ["O", 0.8465, 0.0072, 0.6275], ["O", 0.1626, 0.8484, 0.659], ["O", 0.7081, 0.986, 0.4461], ["O", 0.1817, 0.9077, 0.5048], ["O", 0.7442, 0.534, 0.473], ["O", 0.2127, 0.9302, 0.4111], ["O", 0.2553, 0.7362, 0.5354], ["O", 0.9184, 0.4462, 0.5368], ["Zr", 0.8571, 0.7598, 0.4463], ["O", 0.2646, 0.5524, 0.2943], ["Zr", 0.8759, 0.4664, 0.4483], ["Zr", 0.6925, 0.0441, 0.6734], ["O", 0.5394, 0.9026, 0.825], ["O", 0.7579, 0.7791, 0.5125], ["Zr", 0.9685, 0.1539, 0.7805], ["O", 0.0983, 0.2895, 0.6534], ["O", 0.8284, 0.9355, 0.7516], ["O", 0.4775, 0.3306, 0.3612], ["O", 0.8539, 0.4534, 0.6807], ["O", 0.7781, 0.6814, 0.2766], ["O", 0.9789, 0.3362, 0.2918], ["O", 0.6511, 0.3187, 0.5928], ["O", 0.4653, 0.033, 0.3794], ["O", 0.0425, 0.6185, 0.2835], ["Zr", 0.3165, 0.3687, 0.3494], ["Zr", 0.5482, 0.4058, 0.4429], ["Zr", 0.7593, 0.752, 0.7136], ["O", 0.1994, 0.4618, 0.3839], ["O", 0.488, 0.4054, 0.5223], ["Zr", 0.1529, 0.9268, 0.5833], ["Zr", 0.3844, 0.8579, 0.7773], ["O", 0.6205, 0.1803, 0.6921], ["O", 0.1941, 0.4514, 0.5568], ["Ta", 0.8419, 0.1572, 0.3125], ["Zr", 0.7744, 0.2371, 0.5543], ["Zr", 0.0327, 0.1383, 0.5924], ["O", 0.3234, 0.4306, 0.7564], ["Zr", 0.2171, 0.7752, 0.4554], ["O", 0.287, 0.6718, 0.7383], ["O", 0.6472, 0.8105, 0.6605], ["Ta", 0.0914, 0.5141, 0.3269], ["O", 0.2169, 0.1397, 0.5468], ["Zr", 0.607, 0.1018, 0.4404], ["O", 0.3704, 0.0144, 0.5825], ["H", 0.322, 0.6313, 0.2426], ["H", 0.4252, 0.6479, 0.1959], ["H", 0.3459, 0.1394, 0.2731], ["H", 0.725, 0.7699, 0.2282], ["H", 0.4728, 0.3171, 0.8547], ["H", 0.7954, 0.6634, 0.8201], ["H", 0.7306, 0.8492, 0.9184], ["H", 0.2975, 0.7024, 0.8723]]}, "definitions": "The barrier for holes is the channel's valence edge less the insulator's, and that for electrons is the insulator's conduction edge less the channel's. By our own rule, the glass's valence edge passes over one filled level for every 20 anions, which in oxides usually puts it 0.2 to 0.7 eV under the highest, and with nitrogen can put it further. Its conduction edge passes over up to as many empty levels that are spread over fewer than ten atoms.", "run_times": ["r²SCAN and HSE06 on the channel in our DFT code, 2 runs (3 to 12 atoms): 22 to 28 s each on 16 vCPUs (AMD EPYC, Intel Xeon).", "melt, quench and vibrations of the glass with PET-MAD, 6 runs (93 atoms): 1,764 to 1,951 s each on 4 vCPUs (AMD EPYC).", "r²SCAN relaxation of the glass in our DFT code, 6 runs (93 atoms): 109 to 373 s each on 16 vCPUs (AMD EPYC, Intel Xeon).", "levels of the glass in our DFT code, once with HSE06 and twice with dielectric-dependent PBE0, 6 runs (93 atoms): 173 to 375 s each on 16 vCPUs (AMD EPYC).", "melt and quench of the film with PET-MAD, 16 runs (136 atoms): 1,076 to 2,406 s each on 4 vCPUs (AMD EPYC, Intel Xeon).", "relaxation of the sheet on the film with PET-MAD and D3, 16 runs (172 atoms): 397 to 988 s each on 4 vCPUs (AMD EPYC).", "r²SCAN+rVV10 relaxation of the stack in our DFT code, 16 runs (172 atoms): 67 to 182 s each on 16 vCPUs (AMD EPYC, Intel Xeon)."]}